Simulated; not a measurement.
{"material": "Ru(0001) on PtSi(011) (MnP structure)", "family": "metal films on ceramics with which they would react", "design": {"metal": "Ru(0001)", "substrate": "PtSi(011)"}, "interface": "Ru(0001) on PtSi(011) (MnP structure)", "metal_structure": "hcp", "model": "A clean film on a clean face, at 0 K. It is strained to a common cell with at least six of its atoms to a layer, and never to a smaller one or a multiple of that, even where the two lattices match, so it usually meets the face at many different sites. The work of adhesion is the work to part them, or twice the metal's surface energy if that is less. The contact angle follows from it by the Young–Dupré equation.", "method": "r²SCAN+rVV10 with PAW at 450 eV, in the DFT code. The learned potential PET-MAD searched for the face's reconstruction and the film's placing, and DFT relaxed the lowest that it found, with the ceramic's lower half held and the film's outer layers rigid. There is no dipole correction. Each material's crystal and surface energy, and an insulator's band edges, were calculated once beforehand, and aren't among this design's timed runs.", "check_against_measurements": {"summary": "This method failed its check. On 45 pairs that would react, changes in the work of adhesion were 1.3 J/m² from those of liquid drops, mostly read at second hand, where 0.45 was allowed and predicting none gives 0.94. Under half of the large changes had the right sign. The drops' works were divided by 0.78, for temperature. A real drop lies on the products of its reaction, while this film lies on the unreacted crystal. The angle was not scored, and the height and any barrier are unchecked.", "properties": {}}, "work_of_adhesion_J_per_m2": 3.75, "work_to_part_J_per_m2": 3.75, "work_to_part_before_sides_relax_J_per_m2": 4.14, "work_to_part_by_PET_MAD_J_per_m2": 2.99, "given_back_as_sides_relax_J_per_m2": {"film": 0.13, "ceramic": 0.26}, "contact_angle_degrees": 81, "metal_surface_energy_J_per_m2": 3.24, "ceramic_surface_energy_mean_of_both_faces_J_per_m2": 1.5, "first_layer_above_highest_ceramic_atom_angstrom": 1.77, "first_layer_to_nearest_ceramic_atom": {"Ru–Si": {"least_angstrom": 2.24, "mean_angstrom": 2.58, "film_atoms": 12, "film_atoms_near_the_least": 9, "near_means_within_angstrom": 0.35}, "Ru–Pt": {"least_angstrom": 2.81, "mean_angstrom": 2.96, "film_atoms": 12, "film_atoms_near_the_least": 12, "near_means_within_angstrom": 0.35}}, "in_the_top_angstrom_of_a_cell_of_the_bare_face": "2 Si and 2 Pt", "area_angstrom2": 77.8, "film_principal_strains": [0.0391, -0.0091], "angle_as_laid_between_film_shortest_in_plane_bond_and_face_shortest_repeat_degrees": 0.0, "k_mesh": [5, 2, 1], "crystals": ["PtSi is indexed in Pnma, with a = 5.602 Å, b = 3.598 Å, c = 5.934 Å, as DFT relaxed it. It started from the Crystallography Open Database's entry 2106969, which PET-MAD relaxed first."], "structure_relaxed_by_PET_MAD": {"cell_angstrom": [[5.602, 0.0, 0.0], [0.0, 13.88, 0.0], [0.0, 0.0, 27.159]], "elements": ["Si", "Si", "Si", "Si", "Pt", "Pt", "Pt", "Pt", "Pt", "Pt", "Pt", "Pt", "Si", "Si", "Si", "Si", "Si", "Si", "Si", "Si", "Pt", "Pt", "Pt", "Pt", "Pt", "Pt", "Pt", "Pt", "Si", "Si", "Si", "Si", "Si", "Si", "Si", "Si", "Pt", "Pt", "Pt", "Pt", "Pt", "Pt", "Pt", "Pt", "Si", "Si", "Si", "Si", "Ru", "Ru", "Ru", "Ru", "Ru", "Ru", "Ru", "Ru", "Ru", "Ru", "Ru", "Ru", "Ru", "Ru", "Ru", "Ru", "Ru", "Ru", "Ru", "Ru", "Ru", "Ru", "Ru", "Ru", "Ru", "Ru", "Ru", "Ru", "Ru", "Ru", "Ru", "Ru", "Ru", "Ru", "Ru", "Ru", "Ru", "Ru", "Ru", "Ru", "Ru", "Ru", "Ru", "Ru", "Ru", "Ru", "Ru", "Ru"], "positions_angstrom": [[1.821, 2.981, 5.501], [1.821, 9.921, 5.501], [0.982, 6.449, 5.5], [0.982, 13.389, 5.5], [2.788, 5.042, 6.463], [2.788, 11.982, 6.463], [0.016, 1.569, 6.464], [0.016, 8.509, 6.464], [0.04, 4.416, 6.581], [0.04, 11.356, 6.581], [2.764, 0.948, 6.579], [2.764, 7.888, 6.579], [3.812, 2.991, 7.358], [3.812, 9.931, 7.358], [4.593, 6.46, 7.358], [4.593, 13.4, 7.358], [1.74, 4.65, 8.529], [1.74, 11.59, 8.529], [1.061, 1.18, 8.53], [1.061, 8.12, 8.53], [2.769, 6.689, 9.333], [2.769, 13.629, 9.333], [0.032, 3.218, 9.333], [0.032, 10.158, 9.333], [5.564, 6.149, 9.617], [5.568, 13.059, 9.644], [2.842, 2.646, 9.663], [2.847, 9.576, 9.623], [3.833, 4.714, 10.417], [3.835, 11.638, 10.481], [4.564, 1.218, 10.556], [4.592, 8.177, 10.59], [1.727, 6.448, 11.548], [1.877, 13.417, 11.675], [0.975, 2.953, 11.584], [0.988, 9.868, 11.64], [2.848, 1.474, 12.794], [2.801, 8.457, 12.38], [5.514, 5.092, 12.298], [5.682, 11.99, 12.466], [5.674, 1.039, 12.682], [5.593, 7.842, 12.827], [2.72, 4.311, 12.459], [2.836, 11.308, 12.625], [3.36, 6.364, 13.53], [3.992, 13.32, 13.542], [4.655, 3.256, 13.463], [4.618, 9.925, 13.484], [4.542, 6.963, 15.365], [7.146, 6.934, 15.258], [5.807, 9.194, 15.385], [4.295, 11.547, 15.236], [8.531, 9.218, 15.255], [7.118, 11.535, 15.283], [5.765, 13.818, 15.315], [4.308, 16.027, 15.381], [8.364, 13.898, 15.393], [7.121, 16.16, 15.29], [5.788, 18.48, 15.234], [8.566, 18.445, 15.27], [5.805, 6.137, 17.41], [8.565, 6.145, 17.367], [7.209, 8.445, 17.417], [5.746, 10.801, 17.388], [4.317, 8.493, 17.398], [8.531, 10.782, 17.342], [7.109, 13.053, 17.426], [5.786, 15.394, 17.388], [4.333, 13.105, 17.399], [8.486, 15.43, 17.445], [7.141, 17.732, 17.35], [4.376, 17.72, 17.356], [4.35, 6.902, 19.531], [7.151, 6.902, 19.531], [5.751, 9.215, 19.531], [4.35, 11.529, 19.531], [8.552, 9.215, 19.531], [7.151, 11.529, 19.531], [5.751, 13.842, 19.531], [4.35, 16.155, 19.531], [8.552, 13.842, 19.531], [7.151, 16.155, 19.531], [5.751, 18.468, 19.531], [8.552, 18.468, 19.531], [5.751, 6.131, 21.659], [8.552, 6.131, 21.659], [7.151, 8.444, 21.659], [5.751, 10.758, 21.659], [4.35, 8.444, 21.659], [8.552, 10.758, 21.659], [7.151, 13.071, 21.659], [5.751, 15.384, 21.659], [4.35, 13.071, 21.659], [8.552, 15.384, 21.659], [7.151, 17.698, 21.659], [4.35, 17.698, 21.659]]}, "structure_relaxed_by_DFT": {"cell_angstrom": [[5.602, 0.0, 0.0], [0.0, 13.88, 0.0], [0.0, 0.0, 27.159]], "elements": ["Si", "Si", "Si", "Si", "Pt", "Pt", "Pt", "Pt", "Pt", "Pt", "Pt", "Pt", "Si", "Si", "Si", "Si", "Si", "Si", "Si", "Si", "Pt", "Pt", "Pt", "Pt", "Pt", "Pt", "Pt", "Pt", "Si", "Si", "Si", "Si", "Si", "Si", "Si", "Si", "Pt", "Pt", "Pt", "Pt", "Pt", "Pt", "Pt", "Pt", "Si", "Si", "Si", "Si", "Ru", "Ru", "Ru", "Ru", "Ru", "Ru", "Ru", "Ru", "Ru", "Ru", "Ru", "Ru", "Ru", "Ru", "Ru", "Ru", "Ru", "Ru", "Ru", "Ru", "Ru", "Ru", "Ru", "Ru", "Ru", "Ru", "Ru", "Ru", "Ru", "Ru", "Ru", "Ru", "Ru", "Ru", "Ru", "Ru", "Ru", "Ru", "Ru", "Ru", "Ru", "Ru", "Ru", "Ru", "Ru", "Ru", "Ru", "Ru"], "positions_angstrom": [[1.821, 2.981, 5.501], [1.821, 9.921, 5.501], [0.982, 6.449, 5.5], [0.982, 13.389, 5.5], [2.788, 5.042, 6.463], [2.788, 11.982, 6.463], [0.016, 1.569, 6.464], [0.016, 8.509, 6.464], [0.04, 4.416, 6.581], [0.04, 11.356, 6.581], [2.764, 0.948, 6.579], [2.764, 7.888, 6.579], [3.812, 2.991, 7.358], [3.812, 9.931, 7.358], [4.593, 6.46, 7.358], [4.593, 13.4, 7.358], [1.74, 4.65, 8.529], [1.74, 11.59, 8.529], [1.061, 1.18, 8.53], [1.061, 8.12, 8.53], [2.769, 6.689, 9.333], [2.769, 13.629, 9.333], [0.032, 3.218, 9.333], [0.032, 10.158, 9.333], [5.558, 6.156, 9.62], [5.562, 13.063, 9.644], [2.848, 2.633, 9.652], [2.848, 9.58, 9.599], [3.831, 4.71, 10.415], [3.837, 11.633, 10.467], [4.573, 1.219, 10.544], [4.572, 8.177, 10.575], [1.722, 6.458, 11.525], [1.834, 13.421, 11.656], [0.95, 2.97, 11.576], [0.96, 9.886, 11.642], [2.832, 1.519, 12.624], [2.778, 8.475, 12.362], [5.507, 5.11, 12.294], [5.668, 12.01, 12.497], [5.65, 1.066, 12.695], [5.586, 7.844, 12.803], [2.69, 4.337, 12.441], [2.813, 11.316, 12.589], [3.324, 6.384, 13.49], [3.942, 13.358, 13.463], [4.624, 3.29, 13.441], [4.573, 9.916, 13.443], [4.532, 6.944, 15.315], [7.132, 6.924, 15.211], [5.802, 9.191, 15.314], [4.318, 11.542, 15.211], [8.543, 9.236, 15.218], [7.118, 11.536, 15.225], [5.779, 13.804, 15.274], [4.316, 16.011, 15.327], [8.37, 13.896, 15.325], [7.114, 16.145, 15.242], [5.814, 18.47, 15.199], [8.562, 18.447, 15.232], [5.801, 6.126, 17.346], [8.574, 6.14, 17.326], [7.197, 8.447, 17.347], [5.752, 10.796, 17.325], [4.341, 8.49, 17.334], [8.53, 10.782, 17.288], [7.131, 13.054, 17.36], [5.768, 15.393, 17.324], [4.328, 13.097, 17.348], [8.504, 15.42, 17.377], [7.162, 17.718, 17.301], [4.373, 17.715, 17.3], [4.353, 6.902, 19.425], [7.154, 6.902, 19.425], [5.754, 9.215, 19.425], [4.353, 11.528, 19.425], [8.555, 9.215, 19.425], [7.154, 11.528, 19.425], [5.754, 13.842, 19.425], [4.353, 16.155, 19.425], [8.555, 13.842, 19.425], [7.154, 16.155, 19.425], [5.754, 18.468, 19.425], [8.555, 18.468, 19.425], [5.754, 6.131, 21.553], [8.555, 6.131, 21.553], [7.154, 8.444, 21.553], [5.754, 10.757, 21.553], [4.353, 8.444, 21.553], [8.555, 10.757, 21.553], [7.154, 13.07, 21.553], [5.754, 15.384, 21.553], [4.353, 13.07, 21.553], [8.555, 15.384, 21.553], [7.154, 17.697, 21.553], [4.353, 17.697, 21.553]]}, "notes_on_the_results": {"warnings": ["The ceramic itself would cleave for less than the work of adhesion, at 3.01 J/m².", "By PET-MAD's energies of known phases, these two would react, by 0.16 eV an atom. This is their contact before any new phase has grown."]}, "run_times": ["search of a film's placings with PET-MAD (96 atoms): 53 s on 16 vCPUs (Intel Xeon).", "r²SCAN+rVV10 relaxation of a slab, 5 runs (48 to 96 atoms): 41 to 385 s each on 16 vCPUs (AMD EPYC, Intel Xeon)."]}